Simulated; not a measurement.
{"formula": "CaSiO3", "space_group": "C2/c", "property": "point defect", "of": {"defect": "Ni on Ca's site", "site": ["Ca", "8f", 0.0869, 0.2407, 0.499]}, "method": {"name": "r²SCAN supercell at one k-point, searched from several starting structures in PBEsol, corrected for its size, and set against HSE06's band edges", "program": "VASP 6.6.1, with our DFT code for the band edges and the permittivity, and pydefect 0.10.1 for the correction", "known_error": "Twenty-nine levels of Ti to Cu, nearly all in tetrahedral semiconductors, were 0.2 eV from measured ones on average, but both in gaps of over 3.5 eV were 0.8 too high; formation energies were 0.5 eV off for Schottky and Frenkel pairs, nearly all in halides, and a like calculation of neutral oxygen vacancies was 0.8 eV off."}, "notes": ["An electron that might trap itself beside it wasn't sought. Only the nearest neighbours are listed, so longer bonds may be left out.", "The remaining notes are on the crystal's structure and ground state.", "A real form can lie above another if it is made at high pressure or temperature. DFT can also misrank two forms, as r²SCAN puts rutile above anatase, and hcp Co above bcc.", "The gap in r²SCAN is typically 20 to 30% too narrow, by our tests."], "caution": "Some of these results are doubtful; see the notes after them.", "structure": {"cell": {"a": 11.806, "b": 6.846, "c": 10.513, "beta": 111.26}, "sites": [["Ca", "4c", 0.25, 0.25, 0], ["Ca", "8f", 0.0869, 0.2407, 0.499], ["Si", "4e", 0, 0.8407, 0.25], ["Si", "8f", 0.1281, 0.4528, 0.2447], ["O", "4e", 0, 0.3581, 0.25], ["O", "8f", 0.0499, 0.0558, 0.8948], ["O", "8f", 0.1116, 0.3061, 0.7477], ["O", "8f", 0.1277, 0.4043, 0.096], ["O", "8f", 0.2293, 0.3989, 0.3876]], "relaxed_in": "r²SCAN", "starting_structure": "a measured one from the Crystallography Open Database"}, "values": {"stable_charges": null, "transition_levels": null, "formation_energy_with_fermi_level_at_valence_band_top_eV": null, "formation_energy_with_fermi_level_in_mid_gap_eV": null}, "ground_state": {"method": "r²SCAN", "program": "our DFT code", "energy_above_hull_meV_per_atom": 17, "magnetic_order": "none"}, "notes_on_the_results": {"notes": ["Charges from +2 to −2 were calculated, in a supercell of 90 atoms whose images lie 10.5 Å apart. There, at one mean-value k-point, away from Γ, VASP relaxed 27 defect structures with PBEsol, and then, with r²SCAN, the best at each charge that the defect held. A relaxation stops, often at its first step in the second functional, once it is predicted to gain under 4 meV more in the first or 8 meV in the second, and that gain is counted. One that runs out of steps may have up to 50 meV left. The size correction (after Kumagai and Oba) uses a static permittivity of 7.6 to 10.4 by axis. Of two sites it is on the one that is lowest at a charge of 0, by 0.43 eV in PBEsol. Its other charges were started only there, and on another site its levels may differ.", "The band edges are HSE06's, by our DFT code, 6.5 eV apart. Aligned by the mean electrostatic potential, HSE06's valence-band top lies 0.79 eV below r²SCAN's, and its conduction-band bottom 0.30 eV above r²SCAN's, whose gap is 5.45 eV with the supercell's settings. Unless it is said below, a deep level stays put while those edges move, so its depth changes by that edge's shift.", "The defect's levels aren't settled, since at a charge of −2 a run didn't finish or didn't settle.", "The study goes on without counting those runs of the defect, so none of the numbers below is settled. As the Fermi level rises through the gap, the defect's charge goes from +2 to +1, then 0, then −1. (+2/+1) lies 0.19 eV above the valence-band top and 6.35 eV below the conduction-band bottom. (+1/0) lies 1.11 eV above the valence-band top and 5.43 eV below the conduction-band bottom. (0/−1) lies 4.40 eV above the valence-band top and 2.14 eV below the conduction-band bottom. But one of the defect's orbitals is on the border between those that move with their band edge and those that don't, which leaves its level (+2/+1) unsettled.", "At a charge of 0, with two unpaired electrons and 88% of the atoms' spin on one Ni, it has 4 O at 1.91 to 2.19 Å, where Ca had 8 O at 2.27 to 2.61 Å (of which 4 O are now 3.09 to 3.51 Å away), and lies 0.8 Å off the site. At a charge of −1, with one unpaired electron and 92% of the atoms' spin on one Ni, it has 4 O at 1.94 to 2.28 Å, where Ca had 8 O at 2.27 to 2.61 Å (of which 4 O are now 3.61 to 3.83 Å away), and lies 1.2 Å off the site. At a charge of +1, with three unpaired electrons and 69% of the atoms' spin on one Ni, it has 5 O at 1.88 to 2.21 Å, where Ca had 8 O at 2.27 to 2.61 Å (of which 3 O are now 3.12 to 3.60 Å away), and lies 0.7 Å off the site, and one O atom has moved 0.8 Å towards the defect's site. At a charge of +2, with two unpaired electrons and 54% of the atoms' spin on one Ni, it has 5 O at 1.89 to 1.96 Å, where Ca had 8 O at 2.27 to 2.61 Å (of which 3 O are now 3.12 to 3.33 Å away), and lies 0.4 Å off the site, and 3 O atoms have moved 0.8 to 1.0 Å towards the defect's site.", "Formation energy, not settled: 1.59 eV with the Fermi level in mid-gap (0.28 eV at the valence-band top and −0.56 eV at the conduction-band bottom), under the conditions of growth that favour the defect most, with chemical potentials, counted from the elements at 0 K, of −1.25 eV for Ni and −5.97 eV for Ca, in equilibrium with solid CaNiSi₂O₆ from the Materials Project. Where the energy is below zero, the defect would form until it had moved the Fermi level.", "At a charge of −1 the defect can capture a hole from the valence-band top, which frees 4.40 eV. Its luminescence isn't settled, since its levels aren't, so these numbers are only for information. The atoms then move, by 4.4 amu^½ Å in mass-weighted distance, and give 1.45 eV to phonons, so the emission peaks at 2.95 eV. Of that relaxation, 0.47 eV is the correction for the cell's size, mostly for the ions' polarisation beyond it. The motion and its forces are only those within the cell. By the forces that set off that motion, the phonons' mean energy is 59 meV, and so the Huang–Rhys factor is 24. That makes the band 0.69 eV wide at half its height in the cold, and 0.76 eV at 300 K. The two states' parabolas cross 1.5 eV up, which is the classical barrier to capture without light. Any error in HSE06's gap passes into these energies.", "At a charge of −2 at least one starting structure didn't settle, or rearranged the whole cell, and is left out. Where Ni has a partly filled d or f shell, its levels are less sure, since r²SCAN misplaces such a shell. The spin isn't settled, since with no unpaired electrons the charge of +2 lies only about 0.07 eV higher than with two; and with one unpaired electron the charge of +1 lies only about 0.11 eV higher than with three. That near the valence-band top, and at so high a charge, (+2/+1) may not lie in the gap at all, given the error of the correction for the cell's size.", "The remaining notes are on the crystal's structure and ground state.", "The crystal lies 17 meV per atom above another structure of this formula, a measured one (COD 9005777) in space group P-1."]}, "run_times": {"this_property": ["Our DFT code, r²SCAN single point (30 atoms, 24 k-points): 11 s on 4 vCPUs (AMD EPYC).", "Our DFT code, HSE06 single point with band energies (30 atoms, 15 k-points, bands at 1 k-point): 64 s on 16 vCPUs (AMD EPYC).", "Our DFT code, r²SCAN single point with band energies (30 atoms, 63 k-points, bands at 4 k-points): 11 s on 16 vCPUs (AMD EPYC).", "Our DFT code, r²SCAN DFPT Γ-point phonons, permittivity and Born charges with their ground state (30 atoms, 24 k-points, further k-points of its own for the field's response): 6 s on one H100 GPU.", "pydefect, finite-size charge corrections, 25 runs: 2 to 3 s each on 4 vCPUs (AMD EPYC), summing to 57 s.", "Its runs, timed or not, include those on the perfect crystal, and any on an element, but not those behind its hull of competing phases."]}}